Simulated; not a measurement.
{"material": "amorphous Sb₃₀Ge₉Se₆₁", "nominal_atomic_percent": {"Ge": 9.0, "Sb": 30.0, "Se": 61.0}, "how_its_cells_were_made": "A learned potential (a NEP) cooled 6 melts of about 100 atoms (starting temperature 1200 K) at 0.7 K/ps, under 0.3 GPa, and another, PET-MAD, annealed them. VASP, in r²SCAN+rVV10 without spin, then relaxed each glass's atoms and volume at 0 K. The melts were cooled under a load, which was chosen to bring six trial glasses near their measured densities. So fast a quench leaves more disorder than a real glass has, and the composition may really crystallise or unmix.", "cell": "Number 2 of 6. One cell's values scatter about the glass's.", "atoms_in_the_cell": {"Ge": 9, "Sb": 30, "Se": 61}, "structure": {"method": "A learned potential's quench, last relaxed in r²SCAN+rVV10 by our DFT code.", "cubic_cell_side_angstrom": 14.607, "positions_angstrom": {"Ge": [[9.39, 12.39, 12.46], [13.22, 12.54, 3.0], [6.85, 10.45, 5.73], [5.46, 7.42, 7.25], [14.54, 9.49, 8.38], [12.68, 11.52, 10.98], [7.1, 0.05, 14.56], [11.62, 8.25, 6.74], [6.19, 5.6, 10.23]], "Sb": [[2.57, 1.0, 4.77], [6.96, 8.9, 12.4], [1.52, 4.4, 2.26], [12.49, 3.66, 1.33], [6.92, 3.07, 8.1], [10.83, 11.26, 6.21], [11.26, 7.62, 10.85], [0.48, 0.7, 8.06], [10.54, 4.85, 4.35], [0.14, 6.64, 12.99], [11.73, 7.65, 1.69], [1.36, 11.49, 4.49], [14.17, 5.83, 7.61], [8.69, 5.52, 13.64], [6.54, 13.49, 9.21], [6.49, 0.49, 5.15], [10.73, 2.18, 8.52], [11.91, 3.54, 12.0], [2.82, 8.77, 0.24], [2.3, 3.89, 9.52], [10.63, 1.04, 4.82], [4.14, 1.74, 1.06], [10.46, 13.84, 0.98], [4.71, 11.25, 2.84], [8.41, 9.58, 1.89], [2.32, 12.18, 9.45], [14.13, 11.43, 14.36], [2.94, 4.37, 12.4], [3.84, 13.92, 12.38], [4.38, 6.46, 4.14]], "Se": [[5.86, 0.39, 11.21], [8.4, 2.34, 5.45], [14.15, 3.98, 9.37], [10.49, 9.06, 4.81], [11.92, 1.29, 10.63], [2.19, 5.18, 4.66], [2.06, 11.03, 13.79], [5.35, 0.61, 7.53], [12.7, 9.41, 12.08], [14.19, 13.41, 4.95], [12.0, 5.79, 14.41], [7.34, 11.45, 11.86], [13.87, 13.69, 1.05], [5.23, 13.2, 14.48], [8.01, 13.82, 1.99], [0.59, 7.58, 0.82], [6.46, 2.3, 14.47], [4.84, 2.37, 4.41], [2.68, 1.37, 13.48], [3.89, 4.35, 1.16], [11.22, 0.02, 7.15], [8.39, 12.22, 5.99], [2.25, 9.79, 8.48], [8.45, 1.51, 9.54], [4.84, 11.55, 9.27], [5.28, 3.4, 10.16], [1.24, 2.53, 6.4], [4.56, 7.15, 9.45], [9.23, 7.1, 2.07], [2.59, 7.04, 12.16], [14.2, 10.41, 2.81], [9.31, 3.85, 11.84], [12.69, 6.16, 3.57], [13.88, 8.93, 6.17], [11.54, 5.96, 7.32], [8.08, 5.57, 8.9], [0.55, 4.09, 13.39], [10.56, 12.44, 10.4], [2.67, 12.92, 2.76], [3.72, 8.26, 5.89], [10.54, 11.52, 14.32], [7.22, 9.02, 7.55], [12.2, 3.06, 5.27], [2.15, 13.45, 7.19], [10.04, 3.45, 2.17], [6.72, 9.02, 3.8], [9.47, 8.04, 12.86], [10.88, 12.41, 3.2], [6.28, 5.93, 12.62], [13.95, 13.02, 12.27], [2.98, 9.26, 2.88], [6.04, 5.51, 6.0], [12.17, 1.93, 14.04], [14.09, 7.51, 9.63], [13.69, 11.67, 8.81], [4.87, 11.77, 5.41], [1.34, 1.81, 2.61], [2.01, 1.37, 10.07], [6.39, 8.98, 0.35], [8.96, 0.09, 13.03], [10.69, 9.65, 8.38]]}}, "density": {"method": "The volume that VASP's r²SCAN+rVV10 gave after the learned potential's quench.", "known_error": "It was about 4% under the measured density in 32 chalcogenide glasses and films.", "g_per_cm3": 4.86}, "thermal_conductivity": {"method": "Calculated by the harmonic theory of Allen and Feldman, in r²SCAN+rVV10 without spin, by our plane-wave PAW DFT code. That relaxed the cell's atoms again at its volume, to 0.003 eV/Å, and found its force constants by perturbation theory, at 300 eV and Γ. They were interpolated to 4×4×4 wavevectors, with the long-ranged forces of the Born charges. A mode's diffusivity sums its couplings to the others by the heat flux, and we gave that sum's delta function a Gaussian's standard deviation of 0.34 meV, which is four spacings of the lower half of the modes. The modes have Bose–Einstein statistics, and the structure is frozen at every temperature. Anharmonicity, the long free paths of sound waves, any electrons' heat and a film's interfaces are left out.", "known_error": "It usually reads low, and it failed its check on changes. For about 35 chalcogenide glasses and films at room temperature, it gave a median of about 0.75 of the measured value, and 0.6 to 1.15 for eight in ten. Most bulk selenides read about 0.7, as did Ge₂Sb₂Te₅, the best-measured film, while one laboratory's films and two Te-rich glasses mostly read high. It followed the changes among bulk Ge–Ga–Se glasses, but among like tellurides it did worse than assuming none. Other temperatures are unchecked, and many such glasses soften or crystallise below 600 K.", "at_300_k_w_per_m_k": 0.147, "along_x_y_and_z_at_300_k_w_per_m_k": [0.142, 0.13, 0.168], "by_temperature_w_per_m_k": {"100 K": 0.131, "150 K": 0.14, "200 K": 0.144, "250 K": 0.146, "300 K": 0.147, "400 K": 0.148, "500 K": 0.148, "600 K": 0.149}}, "dielectric_response": {"method": "Perturbation theory in r²SCAN+rVV10 by our DFT code, on one shifted k-point, with the ions' part from the harmonic modes at Γ. One soft mode can dominate that part in a cell.", "known_error": "These weren't checked against measurements, and defect levels in a quenched cell's gap can inflate them. In 99 chalcogenide cells the electronic constant was a median 6% above that of a method in VASP, and the static one 9%. In this cell, the program warned that the k-points may be too few for this response.", "electronic_dielectric_constant": 8.79, "static_dielectric_constant": 15.9, "mean_born_charges_e": {"Ge": 2.46, "Sb": 2.7, "Se": -1.69}}, "run_times": ["r²SCAN+rVV10 relaxation, perturbation theory with a field and Allen–Feldman sums in our DFT code (100 atoms): 1,111 s on 16 vCPUs (AMD EPYC)."]}